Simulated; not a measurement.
{"step": "Ir(EtCp)(CO)2* → Ir(CO)2* + (EtCp)*", "covered_by": "(EtCp)*, 3 in the cell, or 1.9 a nm²", "abbreviations": {"EtCp": "ethylcyclopentadienyl, C7H9"}, "face": "Ir(111)", "about": "Part of a network of reactions for the thermal atomic layer deposition of Ir on itself. The slab was cut from the crystal at rev-vdW-DF2's lattice (a = 3.859 Å), and is 11.1 Å thick, with its lowest 67% of atoms held. In rev-vdW-DF2's tests of this slab with Cl, CO and an adatom, a finer k-mesh than the energies' moved an energy of adsorption by up to 0.02 eV (1.0%), a wider cell (where the site was the same) by 0.05 eV (2.3%), and more held layers by 0.06 eV (2.9%), where the percentages are of those energies' mean size.", "method": "Plane-wave PAW DFT in our DFT code. rev-vdW-DF2 made the structures and vibrations, from starts that learned potentials proposed, and r²SCAN+rVV10, optB88-vdW and RPBE are single points on those structures. optB88-vdW is close kin to rev-vdW-DF2, so their agreement shows little. RPBE has no dispersion, so it binds large fragments too weakly, to the slab and to each other. A star marks what is adsorbed. Energies are electronic, with no zero-point energy unless they say so. PET-MAD ran with D3 dispersion. The slab is Ir150, with its lowest 100 atoms held, in a cell of 1.61 nm² by 30 Å, with a dipole correction. Its k-mesh is 2×2 shifted for structures and 3×3 shifted for energies, which are extrapolated from a Gaussian smearing of 0.2 eV. Each energy had a search for lower electronic states. rev-vdW-DF2's also tested for a magnet, and the other methods have spin only where it found one. In a bond or a structure the slab's atoms are marked (s) and the layer's (l), and z is from the slab's highest atom under the layer alone. Atoms count as bonded within 1.22 times the sum of their covalent radii plus 0.1 Å, and hollows of different stacking aren't told apart. Wavenumbers are with the slab held still, so by the reduced mass the stretch of a bond to one of its atoms is too low, by up to about half where that atom is much the lighter. The layer is held still too, so the stretch of a heavy atom's bond to one of its light atoms can be several times too low. The layer's copies are spectators, and whatever the equation names is added to them. Every structure has that same count, which stay whole on the slab but are arranged anew, and its energy is taken against the layer alone, as its own search arranged it, which needn't be the lowest way. What is added can squeeze the spectators into the rest of a small cell, which can cost more than on a wide face at this coverage. Only a metal atom that is added, bare or in a complex, may bond to spectators, and not if one of its ligands is their like. Any other bond to one counts as another species, and so as another step. Whether such a layer would form, or last at a process's temperature, isn't tested here. Each reactant and product is at its lowest found, in a cell of its own with the whole layer. But Ir(EtCp)(CO)2* was sought by landing the free molecule, so a lower form may lie behind a barrier. A path may pass through such a form, and the values still count from the given one.", "the_layer_alone_in_rev-vdW-DF2": {"copies_by_their_bonds": {"C to 1 Ir (×5)": 3}}, "search": "The learned potential PET-MAD began 32 scans, tried tops in 64 further arrangements of the spectators, and refined the lowest. DFT tried 3 of its lowest paths, and a lower one may exist. Moves between sites, of the spectators too, are taken to be faster than the step.", "known_errors": ["Against 15 barriers of small molecules on Ru, Rh, Ir and NiAl, derived from measurements (three are those of functionals that match molecular beams, one of them RPBE), the mean absolute error was 0.41 eV (46% of the mean size) in rev-vdW-DF2, 0.50 (55%) in r²SCAN+rVV10, 0.35 (39%) in optB88-vdW and 0.16 (18%) in RPBE. On average rev-vdW-DF2 put the 7 from the gas 0.56 eV (77%) too low, the 5 splittings on the surface 0.29 eV (31%) too low and the 3 recombinations 0.28 eV (22%) too high. In rev-vdW-DF2, 29 differences between them of over 0.2 eV (0.87 on average) were 58% off, and 86% had the right sign. So rev-vdW-DF2 missed our pass mark (0.2 eV and 25%, with differences under 50% off and 85% right in sign). RPBE met it. Trends between faces are barely tested. No measured case had a halogen, a precursor or a large ligand, or was on Mo or a silicide.", "In all 26 whole reactions that were checked against tabulated enthalpies (of metal halides, carbonyls and RuO₄), all four methods put the way from the gaseous precursor to the film too far uphill, by a mean 1.6 to 1.9 eV a molecule (47% to 57% of the mean size). Their spread doesn't show this error, and how it's shared among the steps is unknown.", "That check is of clean faces. Among spectators only two values were checked, water's binding among O on Ru and CO's barrier to burning among O on Rh (with 0.44 of a layer, against the measured 0.5), and the mean absolute error was 0.18 eV (20% of the mean size) in rev-vdW-DF2, 0.33 (37%) in r²SCAN+rVV10, 0.18 (21%) in optB88-vdW and 0.27 (30%) in RPBE. These are too few for a pass.", "A lower arrangement may exist. A fragment that is no step's reactant has seldom had such a start.", "Of 161 random states and tops on covered faces, a search twice as long from another seed found one lower by over 0.1 eV for 29 (18%), by 1.12 eV at most, and only a higher one for 25. It found one for 1 of the 2 that had none.", "In 14 random cases with no spin in the narrower cells, VASP's r²SCAN+rVV10 gave the saddles' heights over their two ends within 0.008 eV of this program's on average (1.0% of their mean size), and 0.04 eV at worst."], "outcome": "The top is a saddle that was converged on DFT's forces, with a negative curvature along its mode. DFT relaxations from its two sides gave the structures before and after it. Those could stop at 0.05 eV/Å, so either may be a shelf and no true minimum.", "top_above_the_reactants_eV": {"covered": {"rev-vdW-DF2": 0.73, "r²SCAN+rVV10": 0.77, "optB88-vdW": 0.77, "RPBE": 0.81, "range": "0.08 eV, 10% of their mean size (0.04 eV without RPBE)"}, "clean": {"rev-vdW-DF2": 0.39, "r²SCAN+rVV10": 0.41, "optB88-vdW": 0.43, "RPBE": 0.29}}, "top_above_the_free_molecule_eV": {"covered": {"rev-vdW-DF2": -2.25, "r²SCAN+rVV10": -2.76, "optB88-vdW": -2.22, "RPBE": 1.04, "range": "3.80 eV, 184% of their mean size (0.54 eV without RPBE)", "signs": "differ, but only by RPBE's"}, "clean": {"rev-vdW-DF2": -3.24, "r²SCAN+rVV10": -3.81, "optB88-vdW": -3.14, "RPBE": -0.79}}, "rise_of_the_top_from_the_clean_face_eV": {"rev-vdW-DF2": 1.0, "r²SCAN+rVV10": 1.04, "optB88-vdW": 0.92, "RPBE": 1.83, "range": "0.91 eV, 76% of their mean size (0.12 eV without RPBE)", "signs": "agree"}, "entrance": "PET-MAD pressed the molecule through the layer onto the slab and lifted it off in several ways, and DFT relaxed only the highest point of the lowest one or two, with the height of its centre held and springs that keep its bonds from stretching far, which can raise it. A point whose layer then moved by over 0.8 Å is passed over, so the easiest way in may be lower. It lay 5.0 Å from the slab, and at -0.15 eV against the free molecule in rev-vdW-DF2. So no clear barrier over the gas was seen, but the potential may hide one further in. The layer moved by up to 0.3 Å in that relaxation, so a point further in may lie higher.", "rates": {"about": "By transition-state theory, at kT/h over the highest in free energy of the top and the two sides, with no tunnelling, diffusion or count of equivalent paths. Where two fragments meet, a constant is per site, and is to be multiplied by both coverages. The adsorbate's atoms vibrate harmonically on a rigid slab, with imaginary modes and those under 50 cm⁻¹ raised to that, which understates the entropy of what is loosely bound. They leave out the layer's own vibrations and the entropy of its arrangements. The products apart have no energy here, so no rise to them is counted.", "°C": [200, 300, 400], "forward": {"rev-vdW-DF2_zero_point_change_to_the_top_eV": -0.06, "rev-vdW-DF2_prefactor_over_the_top_at_300_°C_per_s": "1.6e+13", "log10_rate_constant_per_s": {"rev-vdW-DF2": [5.9, 7.3, 8.2], "r²SCAN+rVV10": [5.6, 7.0, 7.9], "optB88-vdW": [5.6, 7.0, 7.9], "RPBE": [5.0, 6.5, 7.6], "range": [0.9, 0.8, 0.6], "range_without_RPBE": [0.3, 0.3, 0.3]}}, "from_the_gas": {"about": "Of an ideal gas that is trapped at every collision, and then either leaves or takes this step, on 15 sites a nm². It assumes a free way to where the path begins, which may be a ready hole in the layer, so the real chance may be orders of magnitude lower.", "collisions_per_site_and_s_at_10_Pa": [4400.0, 4000.0, 3700.0], "log10_chance_per_collision_if_the_way_in_is_free": {"rev-vdW-DF2": [0.0, 0.0, 0.0], "r²SCAN+rVV10": [0.0, 0.0, 0.0], "optB88-vdW": [0.0, 0.0, 0.0], "RPBE": [-17.7, -15.8, -14.4], "range": [17.7, 15.8, 14.4], "range_without_RPBE": [0.0, 0.0, 0.0]}}}, "in_rev-vdW-DF2": {"apart": {"Ir(EtCp)(CO)2*": "Ir to 3 Ir; C to 1 Ir (×5)"}, "along_the_path": {"before": {"eV_against_the_top_on_the_structures_mesh": -0.34, "parting_Ir1–C16_Å": 2.16, "bonded": "Ir to 3 Ir; C to 1 Ir (×5)"}, "top": {"eV_against_the_top_on_the_structures_mesh": 0.0, "parting_Ir1–C16_Å": 2.6, "bonded": "Ir to 3 Ir; C to 1 Ir (×5)"}, "after": {"eV_against_the_top_on_the_structures_mesh": -0.4, "parting_Ir1–C16_Å": 3.08, "bonded": "Ir to 3 Ir; C to 1 Ir (×6)"}}, "at_the_top": {"bonds_to_the_slab_Å": {"Ir1–Ir(s)": [2.6, 2.69, 2.72], "C9–Ir(s)": [2.22], "C10–Ir(s)": [2.13], "C12–Ir(s)": [2.16], "C14–Ir(s)": [2.24], "C20–Ir(s)": [2.03]}, "own_bonds_Å": {"C2–C6": 1.53, "C6–C9": 1.51, "C9–C10": 1.52, "C10–C12": 1.49, "C12–C14": 1.44, "C9–C16": 1.46, "C14–C16": 1.45, "Ir1–C18": 1.85, "C18–O19": 1.17, "Ir1–C20": 1.95, "C20–O21": 1.2}, "bader_charge_e": -0.6, "bader_charges_e": {"Ir1": 0.28, "C2": 0.02, "C6": 0.05, "C9": -0.07, "C10": -0.08, "C12": -0.09, "C14": -0.07, "C16": -0.1, "C18": 0.81, "O19": -1.13, "C20": 0.76, "O21": -1.14}, "work_function_eV": {"the_layer_alone": 3.85, "with_it": 4.15}, "wavenumbers_cm-1": "182i 51 64 69 83 98 100 132 144 169 186 193 226 240 260 337 390 407 435 448 465 491 498 522 563 590 625 656 744 792 804 816 884 912 926 940 968 1016 1030 1039 1130 1165 1194 1257 1273 1302 1311 1324 1355 1427 1441 1448 1692 1894 2846 2920 2934 2951 2992 3001 3022 3050 3095", "to_the_nearest_spectators_Å": ["H13–H(l) 1.87", "H7–H(l) 1.94", "Ir1–H(l) 2.69"], "structure_Å": "Ir1 0.00 0.00 1.91; C2 -4.08 1.47 4.30; H3 -4.22 2.55 4.50; H4 -3.12 1.17 4.76; H5 -4.88 0.93 4.82; C6 -4.10 1.16 2.80; H7 -5.10 1.39 2.38; H8 -3.92 0.08 2.65; C9 -3.10 1.97 2.01; C10 -3.48 3.43 1.82; H11 -4.27 3.79 2.50; C12 -2.19 4.17 1.86; H13 -2.11 5.22 2.17; C14 -1.11 3.24 2.08; H15 -0.12 3.53 2.46; C16 -1.68 1.94 2.35; H17 -1.33 1.32 3.20; C18 0.85 -0.33 3.52; O19 1.45 -0.56 4.50; C20 -1.60 -1.12 1.91; O21 -2.32 -1.58 2.76; Ir(s) -1.49 -1.05 -0.11; Ir(s) 1.30 -1.04 -0.20; Ir(s) -0.05 1.38 -0.29; Ir(s) -2.82 1.35 -0.10; Ir(s) -4.15 3.69 -0.19; Ir(s) -1.36 3.74 -0.08; H(l) -3.62 6.14 2.76; H(l) -5.95 -0.36 2.43; H(l) 1.69 2.01 2.50"}}, "notes": ["In RPBE the reactant lies above the free molecule at this structure, so barriers and rates from that state mean little there."], "doubts": ["Some of these results are doubtful; see the notes after them."], "notes_on_the_results": {"doubts": ["Ir(EtCp)(CO)2* has a ring that lies on the surface, and holds its Ir by only one carbon, so it's well on the way to splitting.", "Ir(EtCp)(CO)2* on the clean face has a ring that lies on the slab, and holds its Ir by only one carbon, so it's well on the way to splitting."]}, "run_times": ["a search for a fragment's layers with the learned potential PET-MAD (262 atoms): 4,219 s on 16 vCPUs (AMD EPYC).", "anneals by molecular dynamics, and relaxations with a learned potential, and not DFT (198 atoms): 129 s on one shared H100.", "relaxations with a learned potential, and not DFT (198 atoms): 2 s on one shared H100.", "rev-vdW-DF2 relaxation of a slab in our DFT code, 4 runs (198 atoms): 288 to 540 s each on 16 vCPUs (AMD EPYC).", "a run of our DFT code that needed more memory, 2 runs (198 atoms): 354 to 375 s each on 16 vCPUs (AMD EPYC).", "rev-vdW-DF2 single point on a slab in our DFT code, with a search for lower electronic states, 3 runs (198 to 219 atoms): 757 to 1,034 s each on 32 vCPUs (AMD EPYC).", "a search for a fragment's poses with the learned potential PET-MAD (171 atoms): 3,372 s on 16 vCPUs (AMD EPYC).", "a search for a step's saddles with the learned potential PET-MAD, 2 runs (171 to 219 atoms): 3,447 to 3,994 s each on 16 vCPUs (AMD EPYC).", "a search for a fragment's poses among spectators with the learned potential PET-MAD (219 atoms): 2,446 s on 16 vCPUs (AMD EPYC).", "rev-vdW-DF2 search for a saddle and its ends in our DFT code, with the learned potential PET-MAD choosing the steps (219 atoms): 2,766 s on 16 vCPUs (AMD EPYC).", "r²SCAN+rVV10 single point on a slab in our DFT code, with a search for lower electronic states (198 atoms): 1,107 s on 16 vCPUs (AMD EPYC).", "optB88-vdW single point on a slab in our DFT code, with a search for lower electronic states (198 atoms): 340 s on 16 vCPUs (AMD EPYC).", "RPBE single point on a slab in our DFT code, with a search for lower electronic states (198 atoms): 311 s on 16 vCPUs (AMD EPYC).", "rev-vdW-DF2 single point on a slab in our DFT code, with a search for lower electronic states (198 atoms): 130 s on 16 vCPUs (AMD EPYC).", "r²SCAN+rVV10 single point on a slab in our DFT code, with a search for lower electronic states (219 atoms): 574 s on 32 vCPUs (Intel Xeon).", "optB88-vdW single point on a slab in our DFT code, with a search for lower electronic states (219 atoms): 168 s on 32 vCPUs (AMD EPYC).", "RPBE single point on a slab in our DFT code, with a search for lower electronic states (219 atoms): 151 s on 32 vCPUs (Intel Xeon).", "rev-vdW-DF2 force constants of an adsorbate by finite differences in our DFT code, 4 runs (219 atoms): 1,640 to 3,554 s each on 16 vCPUs (AMD EPYC, Intel Xeon)."]}